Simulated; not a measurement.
{"series": "A molecule breaks one of a surface atom's bonds (the etchant: Cl₂; the proton's relay: none; the surface: Si(100)-(2×1), with one Cl on each dimer atom; the site: 1; the bond: to *SiCl (a dimer bond); the atom's end groups: Cl; the atom's bonds to the solid: 3)", "what_changes": "the strain, in %", "about": "These values are gathered from the members' own records, and the series may have further members that aren't given here. A pair of members is compared in the methods that have both. The methods disagree on it if two put it in opposite orders, each by more than any stated margin, and it's otherwise too close to tell if one is within that margin. Signs are counted likewise. A percentage is null where the mean size is within the margin. Agreement between methods doesn't show that they're right.", "quantities": [{"quantity": "the adsorption energy, in eV", "methods_and_checks": [{"for": ["-2"], "about": "Plane-wave PAW DFT on slabs in VASP 6.6.1, with no zero-point terms. A learned potential proposed the structures, r²SCAN+rVV10 converged them, and any other method is a single point on those. Where 17 saddles from the same search were set against experiments, mostly for small molecules on silicon and metals, r²SCAN+rVV10's energy from the gas was off by 0.38 eV on average (70% of their mean size), and too low in 16. Against seven measured activation energies of eliminations from silanes, halodisilanes and germanes in the gas, r²SCAN+rVV10 with zero-point terms was off by 0.18 eV on average (8%), and missed our mark on the changes between like reactions (0.28 eV off, or about 100% of their mean size). On those molecules ωB97M-V (7%) and CCSD(T) (5%) met our marks. The highest step of one atom's removal didn't predict the measured activation energies of eight whole etches of Si and SiO₂, and missed our mark. Three of those, all by halogens or their atoms, had a stage for which no path to a stable product was found, and the other five were off by 0.8 eV on average (about 80%). These checks, and any counts of repeated searches, are from calculations in our DFT code, another code. The quickest 26 of 28 steps that were searched afresh in both codes had the same sort of outcome, though in one a search found only a part of the path. Their r²SCAN+rVV10 barriers and other energies differed by a mean 0.018 eV (under 2%), and by at most 0.05 eV but for two reaction energies (0.13 and 0.28 eV), whose searches probably found different products. The other 2 weren't compared. RPBE has no dispersion term, so can put a state that dispersion binds, as it does a large adsorbed molecule, far too high. The methods' agreement is therefore also counted without it."}, {"for": ["2"], "about": "Plane-wave PAW DFT on slabs in VASP 6.6.1, with no zero-point terms. A learned potential proposed the structures, r²SCAN+rVV10 converged them, and any other method is a single point on those. Where 17 saddles from the same search were set against experiments, mostly for small molecules on silicon and metals, r²SCAN+rVV10's energy from the gas was off by 0.38 eV on average (70% of their mean size), and too low in 16. Against seven measured activation energies of eliminations from silanes, halodisilanes and germanes in the gas, r²SCAN+rVV10 with zero-point terms was off by 0.18 eV on average (8%), and missed our mark on the changes between like reactions (0.28 eV off, or about 100% of their mean size). On those molecules ωB97M-V (7%) and CCSD(T) (5%) met our marks. The highest step of one atom's removal didn't predict the measured activation energies of eight whole etches of Si and SiO₂, and missed our mark. Three of those, all by halogens or their atoms, had a stage for which no path to a stable product was found, and the other five were off by 0.8 eV on average (about 80%). These checks, and any counts of repeated searches, are from calculations in our DFT code, another code. The quickest 26 of 28 steps that were searched afresh in both codes had the same sort of outcome, though in one a search found only a part of the path. Their r²SCAN+rVV10 barriers and other energies differed by a mean 0.018 eV (under 2%), and by at most 0.05 eV but for two reaction energies (0.13 and 0.28 eV), whose searches probably found different products. The other 2 weren't compared. RPBE has no dispersion term, so can put a state that dispersion binds, as it does a large adsorbed molecule, far too high. The methods' agreement is therefore also counted without it. A value “on a cluster” is a hybrid's on the slab, corrected to the named method on a cluster that is cut from it, and so isn't independent of that hybrid's."}], "members": [{"member": "-2", "note": "Its own record lists a doubt. A search for the etchant's first reaction there has a record of its own.", "r²SCAN+rVV10": -0.19, "HSE06-D3(BJ)": -0.2, "rev-vdW-DF2": -0.18, "RPBE": 0.11}]}, {"quantity": "the reaction energy, in eV", "methods_and_checks": [{"for": ["-2"], "about": "Plane-wave PAW DFT on slabs in VASP 6.6.1, with no zero-point terms. A learned potential proposed the structures, r²SCAN+rVV10 converged them, and any other method is a single point on those. Where 17 saddles from the same search were set against experiments, mostly for small molecules on silicon and metals, r²SCAN+rVV10's energy from the gas was off by 0.38 eV on average (70% of their mean size), and too low in 16. Against seven measured activation energies of eliminations from silanes, halodisilanes and germanes in the gas, r²SCAN+rVV10 with zero-point terms was off by 0.18 eV on average (8%), and missed our mark on the changes between like reactions (0.28 eV off, or about 100% of their mean size). On those molecules ωB97M-V (7%) and CCSD(T) (5%) met our marks. The highest step of one atom's removal didn't predict the measured activation energies of eight whole etches of Si and SiO₂, and missed our mark. Three of those, all by halogens or their atoms, had a stage for which no path to a stable product was found, and the other five were off by 0.8 eV on average (about 80%). These checks, and any counts of repeated searches, are from calculations in our DFT code, another code. The quickest 26 of 28 steps that were searched afresh in both codes had the same sort of outcome, though in one a search found only a part of the path. Their r²SCAN+rVV10 barriers and other energies differed by a mean 0.018 eV (under 2%), and by at most 0.05 eV but for two reaction energies (0.13 and 0.28 eV), whose searches probably found different products. The other 2 weren't compared. RPBE has no dispersion term, so can put a state that dispersion binds, as it does a large adsorbed molecule, far too high. The methods' agreement is therefore also counted without it."}, {"for": ["2"], "about": "Plane-wave PAW DFT on slabs in VASP 6.6.1, with no zero-point terms. A learned potential proposed the structures, r²SCAN+rVV10 converged them, and any other method is a single point on those. Where 17 saddles from the same search were set against experiments, mostly for small molecules on silicon and metals, r²SCAN+rVV10's energy from the gas was off by 0.38 eV on average (70% of their mean size), and too low in 16. Against seven measured activation energies of eliminations from silanes, halodisilanes and germanes in the gas, r²SCAN+rVV10 with zero-point terms was off by 0.18 eV on average (8%), and missed our mark on the changes between like reactions (0.28 eV off, or about 100% of their mean size). On those molecules ωB97M-V (7%) and CCSD(T) (5%) met our marks. The highest step of one atom's removal didn't predict the measured activation energies of eight whole etches of Si and SiO₂, and missed our mark. Three of those, all by halogens or their atoms, had a stage for which no path to a stable product was found, and the other five were off by 0.8 eV on average (about 80%). These checks, and any counts of repeated searches, are from calculations in our DFT code, another code. The quickest 26 of 28 steps that were searched afresh in both codes had the same sort of outcome, though in one a search found only a part of the path. Their r²SCAN+rVV10 barriers and other energies differed by a mean 0.018 eV (under 2%), and by at most 0.05 eV but for two reaction energies (0.13 and 0.28 eV), whose searches probably found different products. The other 2 weren't compared. RPBE has no dispersion term, so can put a state that dispersion binds, as it does a large adsorbed molecule, far too high. The methods' agreement is therefore also counted without it. A value “on a cluster” is a hybrid's on the slab, corrected to the named method on a cluster that is cut from it, and so isn't independent of that hybrid's."}], "members": [{"member": "-2", "note": "Its own record lists a doubt. A search for the etchant's first reaction there has a record of its own.", "r²SCAN+rVV10": -1.29, "HSE06-D3(BJ)": -1.2, "rev-vdW-DF2": -1.2, "RPBE": 0.4}]}]}